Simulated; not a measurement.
{"formula": "K2NbI2Br4", "space_group": "C2/m", "property": "electric field gradients and quadrupole couplings", "method": {"name": "r²SCAN+rVV10", "program": "dft", "known_error": "In our tests on 74 crystals, none a known magnet or with a U, 83 quadrupole couplings lay typically 10% from the measured ones, but small ones can be far off, and in four salts with nearly degenerate d orbitals Fe's Mössbauer splittings were mostly 1.6 to 3 times too large."}, "notes": ["The gradients are for atoms at rest. Vzz is the tensor's principal value of largest size. A coupling is the size of eQVzz/h, for the isotope's tabulated quadrupole moment Q (Stone, IAEA, INDC(NDS)-0833, 2021). A site's number counts its element's sites in the structure's order.", "Spin–orbit coupling is left out, which can move the gradients at and beside I. In our tests it moved some heavy elements' by next to nothing, and Bi's in Bi₂Se₃ by over half.", "The gradients are those of the magnetic state, whose order, uneven filling of the orbitals or slight distortion can give a site a gradient or an asymmetry that the structure's symmetry forbids. Where it makes a site's atoms differ, the largest is given. An NQR line leaves out the hyperfine field of that order, which would split it.", "The remaining notes are on the crystal's structure and ground state.", "Without a U, the gap in r²SCAN+rVV10 of a compound with moments on an open d shell can be several times too narrow.", "r²SCAN+rVV10 can choose the wrong magnetic order, or give one to a crystal that really has none."], "structure": {"cell": {"a": 9.954, "b": 11.053, "c": 7.465, "beta": 131.95}, "sites": [["K", "4g", 0, 0.2261, 0], ["Nb", "2c", 0, 0, 0.5], ["I", "4i", 0.297, 0, 0.9998], ["Br", "4h", 0, 0.2356, 0.5], ["Br", "4i", 0.213, 0, 0.4227]], "relaxed_in": "r²SCAN+rVV10", "starting_structure": "a calculated one, made by putting other elements into a structure from the Materials Project or the Crystallography Open Database and relaxing it with the learned potential PET-OMat"}, "values": {"sites": {"K": {"Vzz_1e21_V_per_m2": -0.47, "asymmetry": 0.36, "isotope": "39K", "quadrupole_coupling_size_MHz": 0.689, "highest_NQR_line_MHz": 0.352}, "Nb": {"Vzz_1e21_V_per_m2": 10.2, "asymmetry": 0.19, "isotope": "93Nb", "quadrupole_coupling_size_MHz": 79.1, "highest_NQR_line_MHz": 13.1}, "I": {"Vzz_1e21_V_per_m2": 24.7, "asymmetry": 0.28, "isotope": "127I", "quadrupole_coupling_size_MHz": 411, "highest_NQR_line_MHz": 122}, "Br1": {"Vzz_1e21_V_per_m2": 16.4, "asymmetry": 0.46, "Vzz_axis": "along b (towards a neighbouring Nb)", "isotope": "79Br", "quadrupole_coupling_size_MHz": 123, "highest_NQR_line_MHz": 63.5}, "Br2": {"Vzz_1e21_V_per_m2": 13.8, "asymmetry": 0.08, "Vzz_axis": "towards a neighbouring Nb", "isotope": "79Br", "quadrupole_coupling_size_MHz": 103, "highest_NQR_line_MHz": 51.5}}}, "ground_state": {"method": "r²SCAN+rVV10", "program": "dft", "energy_above_hull_meV_per_atom": 12, "magnetic_order": "antiferromagnetic"}, "notes_on_the_results": {"notes": ["By Löwdin's projections, Br1's p orbital along the axis of Vzz holds 1.71 electrons, and the two across it 1.88 each on average; Br2's p orbital along the axis of Vzz holds 1.70 electrons, and the two across it 1.84 each on average. These counts move charge from anions to cations, so they compare only between sites with like neighbours, and to about 0.03 electron. In our tests an imbalance of under 0.2 electron followed the gradient poorly."]}, "run_times": {"this_property": ["r²SCAN+rVV10 single point with electric field gradients (18 atoms, 64 k-points, spin-polarised): 40 s on 16 vCPUs (Intel Xeon).", "r²SCAN+rVV10 single point (18 atoms, 64 k-points, spin-polarised): 39 s on 16 vCPUs (Intel Xeon).", "Together these used 21 vCPU-minutes."]}}